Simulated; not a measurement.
{"molecule": "InCl2(OSiH3)", "what": "The cross section and rate for the ionisation of dichloro(siloxo)indium by electrons, with its polarisability, in the gas", "formula": "H3Cl2InOSi", "ligands": {"OSiH3": "siloxo"}, "about": "Each species is calculated as one molecule in vacuum, in its lowest form found. Molecules are chosen to fill series, and some have never been made.", "series": ["The ions of MCl2(OSiH3), in the gas", "The ions of InCl2X, in the gas"], "method": {"structure": "The lowest form found of the neutral, a singlet, from starts that the learned potential OrbMol-v2 proposed. It was relaxed in ωB97X-D3(BJ), in PySCF.", "cross_section": "The binary-encounter-Bethe (BEB) model of Kim and Rudd (Phys. Rev. A 50, 3954), a formula with no fitted constant, on the binding and kinetic energies of Hartree–Fock orbitals from PySCF 2.15.1. Those are in def2-TZVP. The level with the largest share (91%) of the orbital that ωB97X-D3(BJ)'s ion lacks is moved to ωB97M-V's vertical ionisation energy, as is any that lies above that, and the others keep Hartree–Fock's energies, which are often too deep. The rates depend strongly on those levels, so they're rougher than the peak. It's the total over all the ions that a collision gives, but leaves out excitation followed by autoionisation. Orbitals of like energies are listed together. Atoms beyond Ne have that basis uncontracted, and SBKJC core potentials, after Huo and Kim (Chem. Phys. Lett. 319, 576). Ionisation from those cores is left out.", "on_G₀W₀'s_levels": "The same sum, on ωB97X-D3(BJ)'s orbitals in that basis, with their binding energies from PySCF's G₀W₀ (density-fitted, by analytic continuation), and with no level moved. Each estimates a band of the photoelectron spectrum, without spin–orbit coupling, though beyond about 20 eV a real band often breaks up into satellites. Levels that DFT puts deeper than 40 eV only keep DFT's energies, and are marked so. A level's make-up is Löwdin's, in the free atoms' orbitals.", "dipole_and_polarisability": "ωB97M-V without its VV10 term, in PySCF, with all electrons in x2c-TZVPPall and diffuse functions. The polarisability is the electronic part alone, from the dipole in small static fields."}, "checks_against_measurements": ["On 13 measured peak cross sections of main-group molecules (etchants, CO2 and halides of Si, Ga, Ge and Sn), BEB on Hartree–Fock's levels is off by a mean of 1.54 Å² (20.6%), and it misses the limits that were set beforehand (20% in values, 50% in their differences, and 85% of those with the right sign). Its mean signed error is -9.8%, and its largest is 3.71 Å². Its differences between related molecules are 38% off, and 10 of the 11 that are clearly not zero have the right sign. On those 13, BEB on G₀W₀'s levels is off by 22.7%, and misses the limits too. On 7 more (alcohols, oxides of nitrogen and C2H2), which are too few to judge, the two are off by 12.5% and 20.6%, or 16.1% and 19.5% with a rough value for SiMe4.", "The rates, and the cross sections away from the peak, aren't checked.", "On 240 measured photoelectron bands up to 20 eV, of 50 small closed-shell molecules with no metal (matched in order), G₀W₀ is off by a mean of 0.24 eV (1.6%) and at most 1.0 eV, which passes the limit of 3% that was set beforehand. On 58 measured first bands of closed shells, many with heavy atoms, G₀W₀ is off by a mean of 0.15 eV (1.3%) and at most 0.5 eV, which passes the limit of 3% that was set beforehand. Radicals' aren't checked.", "On 16 measured polarisabilities (of hydrides, halides, three metallocenes and OsO4), ωB97M-V is off by a mean of 0.31 Å³ (3.6%), which passes the limit of 6% that was set beforehand, as do its trends. It had no case like this one, so this counts as unchecked."], "vertical_ionisation_energy_eV": {"ωB97M-V": 11.08, "PBE0-D3(BJ)": 10.74, "r²SCAN-D4": 10.42, "B2GP-PLYP-D3(BJ)": 11.27, "CCSD(T)": 11.27}, "Hartree–Fock_orbitals_[binding_eV,kinetic_eV,electrons]": [[12.4, 31.2, 4, "moved to the ionisation energy"], [12.9, 24.4, 6], [13.2, 22.0, 2], [13.7, 27.3, 2], [14.8, 29.6, 2], [15.2, 40.9, 4], [16.7, 32.7, 2], [19.7, 24.9, 2], [28.6, 59.0, 4], [30.0, 121.1, 6], [31.0, 77.9, 4], [35.7, 73.2, 2], [99.5, 89.6, 6], [146.7, 59.6, 2], [559.4, 794.5, 2]], "BEB_cross_section_Å²": {"12 eV": 0.193, "15 eV": 1.61, "20 eV": 5.08, "30 eV": 9.76, "50 eV": 13.7, "70 eV": 14.6, "100 eV": 14.3, "200 eV": 11.5, "500 eV": 6.9, "1000 eV": 4.23}, "its_peak": {"eV": 76, "Å²": 14.7}, "BEB_rate_coefficient_for_Maxwellian_electrons_m³_per_s": {"kT = 2 eV": {"value": 2.2e-16, "with_the_methods'_highest_and_lowest_ionisation_energies": [2.1e-16, 2.8e-16]}, "kT = 3 eV": {"value": 2.3e-15, "with_the_methods'_highest_and_lowest_ionisation_energies": [2.2e-15, 2.6e-15]}, "kT = 5 eV": {"value": 1.7e-14, "with_the_methods'_highest_and_lowest_ionisation_energies": [1.7e-14, 1.9e-14]}, "kT = 10 eV": {"value": 9.6e-14, "with_the_methods'_highest_and_lowest_ionisation_energies": [9.5e-14, 1e-13]}}, "on_G₀W₀'s_levels": {"G₀W₀_levels_[binding_eV,kinetic_eV,electrons,make-up]": [[11.5, 37.6, 4, "40% O 2p, 38% H 1s"], [12.2, 25.2, 6, "93% Cl 3p"], [12.5, 22.1, 2, "86% Cl 3p"], [12.9, 29.4, 2, "67% Cl 3p"], [13.7, 34.9, 2, "48% O 2p, 24% Si 3p"], [13.9, 31.0, 2, "36% Cl 3p, 30% O 2p"], [14.0, 38.7, 2, "41% O 2p, 31% Cl 3p"], [15.6, 29.6, 2, "29% Cl 3p, 22% O 2p"], [18.1, 24.0, 2, "35% Si 3s, 30% H 1s"], [24.7, 73.4, 4, "50% In 4d, 42% Cl 3s"], [26.3, 118.8, 6, "95% In 4d"], [26.7, 62.4, 4, "49% In 4d, 44% Cl 3s"], [30.2, 74.0, 2, "72% O 2s"], [87.0, 89.8, 6, "100% In 4p", "DFT's"], [130.1, 60.4, 2, "99% In 4s", "DFT's"], [523.1, 793.9, 2, "100% O 1s", "DFT's"]], "BEB_cross_section_Å²": {"12 eV": 0.0756, "15 eV": 1.99, "20 eV": 5.79, "30 eV": 10.9, "50 eV": 15.1, "70 eV": 16.0, "100 eV": 15.6, "200 eV": 12.5, "500 eV": 7.49, "1000 eV": 4.58}, "its_peak": {"eV": 74, "Å²": 16.0}, "BEB_rate_coefficient_for_Maxwellian_electrons_m³_per_s": {"kT = 2 eV": 2.5e-16, "kT = 3 eV": 2.6e-15, "kT = 5 eV": 1.9e-14, "kT = 10 eV": 1.1e-13}, "agreement": "Its first level, at 11.51 eV, is 4% above ωB97M-V's vertical ionisation energy. Its peak is 9% above that on Hartree–Fock's levels, and its rate at kT = 3 eV is 14% above theirs."}, "in_ωB97M-V": {"dipole_moment_D": 0.19, "mean_polarisability_Å³": 13.5}, "atoms_in_ωB97X-D3(BJ)_Å": "In 0.000 0.000 0.000; Cl 0.487 -2.153 -0.567; Cl -0.243 0.663 2.178; Si -0.525 2.950 -1.253; O -0.226 1.342 -1.395; H -0.511 3.553 -2.606; H -1.850 3.186 -0.622; H 0.511 3.605 -0.410", "run_times": ["ωB97X-D3(BJ) relaxations of a neutral species, with its vibrations, and its single points in four functionals and with spin–orbit coupling, and its ions at that structure, its Hartree–Fock orbitals and its dipole in small fields, in PySCF (8 atoms): 409 s on 8 vCPUs (AMD EPYC).", "ωB97X-D3(BJ) single points of a neutral and its cation, with the neutral's Hartree–Fock orbitals and G0W0 levels, in PySCF (8 atoms): 96 s on 4 vCPUs (Intel Xeon)."]}